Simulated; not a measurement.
{"material": "amorphous Zr₀.₇Lu₀.₃O₁.₈₅ on GaN", "family": "amorphous insulators on GaN and silicon carbide", "design": {"channel": "GaN", "host": "Zr", "guest": "Lu", "share": 0.3, "nitrogen": 0}, "what": "one cell of amorphous Zr₀.₇Lu₀.₃O₁.₈₅", "formula": "Lu10Zr24O63", "method": "Quenched from the melt with the learned potential PET-MAD, which also gave the vibrations, and relaxed with its cell in r²SCAN (our DFT code). The gap with vibrations is from one snapshot, so its difference from the gap at rest is noisy. A gap is at Γ. It passes over one filled level for every 20 anions, and up to as many empty ones that are spread over fewer than ten atoms. The optical permittivity is from r²SCAN in VASP.", "check_against_measurements": {"summary": "Barriers for holes were compared with 18 photoemission values from three groups, mostly of simple oxides on GaN. A change of insulator within one group's values was 0.63 eV off, against 1.03 eV for predicting no change, but among the metal oxides alone it was hardly better than predicting no change. Barriers for electrons failed the same check (1.6 eV off, no better than no change), and oxynitrides, the interface's own dipole and the other properties are unchecked.", "properties": {"barrier for holes": {"bar": "missed, with an error in a change of 0.63 eV, where 0.5 was allowed and predicting no change gives 1.03", "least_change_taken_as_resolved": "0.65 eV"}}, "failed": {"barrier for electrons": "an error in a change of 1.63 eV, against a bar of 0.50 and 1.60 for predicting no change"}}, "known_limit": "Against 12 measured cases on GaN and SiC, ten of this method's conduction edges were within about 0.8 eV, as often high as low. MgO's was about 3 eV too low, and that of an oxide of Al and Ti 1.5 eV too high. So a change in the barrier for electrons between insulators was no better than predicting none.", "caveats": ["By our own rule, a cell is partly crystallised if its cations' strongest Bragg peak is over half a perfect crystal's. Glassy ones have 0.15 to 0.4 of it, and some lie between.", "The hybrid's gaps of these glasses can miss those of real films by about 2 eV either way. Silica's is 9.9 eV against a measured 8.9 (Afanas'ev and Stesmans, 2000), and MgO's barriers on GaN are 2.3 eV for holes and 0.1 for electrons, against a measured 1.2 and 2.8 (Supardan and colleagues, 2019)."], "quench_ps": 13.8, "partly_crystallised": false, "density_g_cm3": 6.514, "optical_permittivity_zz": 4.365, "gap_ev": {"r2scan": 4.319, "hse06": 5.452, "dielectric_dependent_pbe0": 6.02, "dielectric_dependent_pbe0_with_vibrations": 5.618}, "cations": {"Lu": {"anions_around": 7.2, "median_bond_angstrom": 2.277}, "Zr": {"anions_around": 6.208, "median_bond_angstrom": 2.118}}, "largest_force_left_ev_angstrom": 0.045, "structure_from_learned_potential": {"lattice_angstrom": [[10.854, 0.0, 0.0], [0.0, 10.854, 0.0], [0.0, 0.0, 10.854]], "sites_fractional": [["O", 0.8815, 0.611, 0.831], ["Zr", 0.7213, 0.7258, 0.2696], ["O", 0.4693, 0.9193, 0.0912], ["O", 0.738, 0.2816, 0.4598], ["Zr", 0.6871, 0.0737, 0.817], ["Zr", 0.6332, 0.4151, 0.5256], ["O", 0.8283, 0.9883, 0.7158], ["Zr", 0.3697, 0.7958, 0.183], ["O", 0.9906, 0.1693, 0.458], ["O", 0.0486, 0.9084, 0.91], ["Lu", 0.8289, 0.1401, 0.5719], ["O", 0.5317, 0.9499, 0.8382], ["O", 0.0752, 0.1364, 0.2179], ["O", 0.0792, 0.9004, 0.3702], ["O", 0.488, 0.5124, 0.4561], ["Lu", 0.1639, 0.0534, 0.7642], ["Zr", 0.09, 0.0258, 0.0654], ["Zr", 0.1537, 0.3168, 0.9484], ["O", 0.8999, 0.695, 0.3217], ["Zr", 0.8875, 0.5636, 0.0135], ["O", 0.5639, 0.7325, 0.6688], ["O", 0.2926, 0.1918, 0.8732], ["O", 0.5173, 0.6824, 0.2475], ["Lu", 0.4721, 0.7157, 0.46], ["O", 0.3303, 0.828, 0.3594], ["O", 0.0896, 0.6915, 0.5371], ["O", 0.0196, 0.4842, 0.6468], ["O", 0.9266, 0.4412, 0.1625], ["O", 0.7493, 0.6615, 0.094], ["Zr", 0.1872, 0.6004, 0.672], ["O", 0.4037, 0.352, 0.2683], ["O", 0.4823, 0.4419, 0.0408], ["Lu", 0.5375, 0.475, 0.2254], ["O", 0.1951, 0.2209, 0.6554], ["O", 0.7551, 0.4943, 0.6398], ["O", 0.8105, 0.1548, 0.2473], ["O", 0.3116, 0.9755, 0.6289], ["O", 0.9562, 0.9287, 0.166], ["O", 0.7654, 0.8117, 0.8609], ["Zr", 0.6484, 0.0806, 0.1837], ["Zr", 0.9316, 0.8193, 0.7753], ["Lu", 0.6445, 0.8373, 0.0068], ["Lu", 0.2701, 0.2063, 0.239], ["O", 0.1904, 0.8583, 0.1204], ["O", 0.1725, 0.3422, 0.3779], ["O", 0.0681, 0.9205, 0.6502], ["Zr", 0.4157, 0.0692, 0.9616], ["O", 0.3279, 0.1558, 0.4215], ["Zr", 0.4747, 0.0823, 0.5016], ["Zr", 0.1859, 0.8592, 0.5178], ["O", 0.5468, 0.6859, 0.9224], ["O", 0.2606, 0.4447, 0.8526], ["O", 0.2581, 0.4443, 0.5996], ["O", 0.7038, 0.4933, 0.3524], ["O", 0.9566, 0.4343, 0.4012], ["O", 0.9964, 0.4119, 0.9175], ["O", 0.8342, 0.7504, 0.6265], ["Zr", 0.048, 0.769, 0.2287], ["Lu", 0.3732, 0.3131, 0.74], ["O", 0.6927, 0.8911, 0.2029], ["O", 0.2706, 0.0861, 0.0857], ["O", 0.4948, 0.2816, 0.5712], ["Lu", 0.3554, 0.3607, 0.4518], ["O", 0.0865, 0.7018, 0.7963], ["O", 0.5588, 0.0794, 0.3431], ["O", 0.7514, 0.2506, 0.8216], ["O", 0.3151, 0.668, 0.0512], ["Lu", 0.9119, 0.6039, 0.5128], ["Zr", 0.079, 0.3195, 0.5533], ["O", 0.741, 0.4621, 0.92], ["O", 0.0307, 0.679, 0.0545], ["O", 0.2911, 0.9228, 0.8738], ["O", 0.1579, 0.6233, 0.2776], ["O", 0.8165, 0.9754, 0.4531], ["Zr", 0.09, 0.4581, 0.2592], ["O", 0.5108, 0.9005, 0.5366], ["Zr", 0.9518, 0.0419, 0.3264], ["O", 0.5187, 0.175, 0.0822], ["Zr", 0.4124, 0.5615, 0.9188], ["O", 0.3161, 0.6889, 0.8069], ["O", 0.6714, 0.7429, 0.4446], ["O", 0.5181, 0.4474, 0.8013], ["O", 0.5238, 0.193, 0.847], ["Zr", 0.6094, 0.3305, 0.9574], ["Zr", 0.7042, 0.881, 0.5714], ["Zr", 0.8746, 0.404, 0.7766], ["Zr", 0.1846, 0.7674, 0.9398], ["O", 0.7047, 0.0356, 0.9984], ["Lu", 0.685, 0.6329, 0.7883], ["O", 0.6806, 0.3461, 0.1507], ["O", 0.0643, 0.1524, 0.9288], ["O", 0.3134, 0.7288, 0.5861], ["O", 0.1817, 0.3592, 0.1224], ["Zr", 0.4169, 0.8415, 0.7257], ["O", 0.9412, 0.2644, 0.6732], ["Zr", 0.8105, 0.3473, 0.2868], ["O", 0.6381, 0.0724, 0.6212]]}, "structure_after_r2scan": {"lattice_angstrom": [[10.825, 0.024, -0.122], [0.024, 10.562, 0.143], [-0.122, 0.143, 11.032]], "sites_fractional": [["O", 0.787, 0.6844, 0.9001], ["Zr", 0.7035, 0.7488, 0.2865], ["O", 0.4497, 0.8933, 0.0822], ["O", 0.7629, 0.2686, 0.4741], ["Zr", 0.6865, 0.0642, 0.8186], ["Zr", 0.6394, 0.3908, 0.535], ["O", 0.8347, 0.9717, 0.7139], ["Zr", 0.3521, 0.7802, 0.1879], ["O", 0.9979, 0.1758, 0.461], ["O", 0.0448, 0.9213, 0.9062], ["Lu", 0.8509, 0.1277, 0.5857], ["O", 0.5317, 0.9483, 0.8567], ["O", 0.0919, 0.137, 0.2241], ["O", 0.0833, 0.8898, 0.3629], ["O", 0.4944, 0.5072, 0.4915], ["Lu", 0.1414, 0.0814, 0.7629], ["Zr", 0.0819, 0.0346, 0.0697], ["Zr", 0.1467, 0.3308, 0.9492], ["O", 0.8884, 0.6982, 0.3143], ["Zr", 0.8606, 0.5532, 0.0284], ["O", 0.5656, 0.7577, 0.6562], ["O", 0.2798, 0.1991, 0.8697], ["O", 0.5133, 0.6811, 0.2644], ["Lu", 0.474, 0.7124, 0.4718], ["O", 0.3303, 0.8229, 0.3628], ["O", 0.0794, 0.6961, 0.543], ["O", 0.0083, 0.4733, 0.6506], ["O", 0.9269, 0.4379, 0.1711], ["O", 0.7153, 0.6401, 0.1281], ["Zr", 0.1724, 0.5999, 0.6773], ["O", 0.4046, 0.3738, 0.2747], ["O", 0.4895, 0.4433, 0.0362], ["Lu", 0.551, 0.4784, 0.2188], ["O", 0.2283, 0.2161, 0.6287], ["O", 0.7618, 0.4816, 0.6452], ["O", 0.8295, 0.1568, 0.2517], ["O", 0.3752, 0.9478, 0.5977], ["O", 0.9501, 0.9386, 0.1677], ["O", 0.7706, 0.9217, 0.9221], ["Zr", 0.6599, 0.1057, 0.1798], ["Zr", 0.8991, 0.8222, 0.8201], ["Lu", 0.6343, 0.8127, 0.0065], ["Lu", 0.2929, 0.209, 0.2262], ["O", 0.1783, 0.8539, 0.1136], ["O", 0.1796, 0.3365, 0.3736], ["O", 0.1096, 0.9504, 0.6281], ["Zr", 0.4043, 0.0644, 0.9609], ["O", 0.3454, 0.1413, 0.4015], ["Zr", 0.4953, 0.0631, 0.4809], ["Zr", 0.1985, 0.8548, 0.5092], ["O", 0.5245, 0.6938, 0.8884], ["O", 0.2537, 0.4484, 0.839], ["O", 0.2446, 0.4532, 0.5859], ["O", 0.6937, 0.4668, 0.3631], ["O", 0.9659, 0.4406, 0.4053], ["O", 0.989, 0.4334, 0.913], ["O", 0.8272, 0.7311, 0.6672], ["Zr", 0.0318, 0.769, 0.2224], ["Lu", 0.3782, 0.3067, 0.7352], ["O", 0.6841, 0.9085, 0.1832], ["O", 0.263, 0.0835, 0.0777], ["O", 0.5015, 0.2596, 0.571], ["Lu", 0.3605, 0.3538, 0.4556], ["O", 0.0559, 0.6953, 0.8092], ["O", 0.5861, 0.1311, 0.335], ["O", 0.7583, 0.2327, 0.7419], ["O", 0.3056, 0.6572, 0.0465], ["Lu", 0.8975, 0.6093, 0.5118], ["Zr", 0.0907, 0.3227, 0.5483], ["O", 0.7501, 0.4394, 0.9043], ["O", 0.0004, 0.6782, 0.0533], ["O", 0.2838, 0.9303, 0.8597], ["O", 0.1622, 0.6304, 0.268], ["O", 0.8375, 0.9652, 0.4581], ["Zr", 0.0968, 0.4584, 0.2589], ["O", 0.5773, 0.8893, 0.4325], ["Zr", 0.9683, 0.0446, 0.334], ["O", 0.4949, 0.17, 0.089], ["Zr", 0.399, 0.5558, 0.9165], ["O", 0.2919, 0.6918, 0.8105], ["O", 0.7087, 0.6975, 0.4649], ["O", 0.512, 0.4578, 0.7911], ["O", 0.5183, 0.195, 0.8463], ["Zr", 0.6121, 0.3152, 0.9655], ["Zr", 0.719, 0.8673, 0.5678], ["Zr", 0.8826, 0.3745, 0.7673], ["Zr", 0.1713, 0.7711, 0.9356], ["O", 0.712, 0.1517, 0.9877], ["Lu", 0.6608, 0.6083, 0.7668], ["O", 0.6842, 0.3348, 0.1552], ["O", 0.0486, 0.1708, 0.9383], ["O", 0.3134, 0.7149, 0.595], ["O", 0.1865, 0.3694, 0.1176], ["Zr", 0.4128, 0.8343, 0.7431], ["O", 0.9935, 0.2313, 0.6954], ["Zr", 0.8187, 0.3417, 0.3036], ["O", 0.6335, 0.0362, 0.6232]]}, "run_times": ["r²SCAN and HSE06 on the channel's crystal in our DFT code (4 atoms): 11 s on 16 vCPUs (Intel Xeon).", "melt, quench and vibrations of the glass with PET-MAD, 6 runs (97 atoms): 1,936 to 2,027 s each on 4 vCPUs (AMD EPYC).", "r²SCAN relaxation of the glass in our DFT code, 6 runs (97 atoms): 131 to 505 s each on 16 vCPUs (AMD EPYC, Intel Xeon).", "levels of the glass in our DFT code, once with HSE06 and twice with dielectric-dependent PBE0, 6 runs (97 atoms): 249 to 552 s each on 16 vCPUs (AMD EPYC, Intel Xeon).", "melt and quench of the insulator on the channel with PET-MAD, 10 runs (291 atoms): 719 to 1,577 s each on 16 vCPUs (AMD EPYC, Intel Xeon).", "r²SCAN relaxation of the stack in our DFT code, 10 runs (381 atoms): 461 to 874 s each on 16 vCPUs (AMD EPYC, Intel Xeon)."]}